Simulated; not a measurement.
{"material": "amorphous SiO₂/largely crystalline HfO₂ with an oxide layer of 50% Ag and 50% V", "family": "dipole layers between amorphous silica and largely crystalline hafnia", "design": {"dopant": "Ag", "codopant": "V", "share": 50}, "added_cations_1e14_per_cm2": {"Ag": 3.63, "V": 3.63}, "method": "Learned potentials made this structure. NEP89 quenched the two films, and PET-MAD relaxed them, and then, with every mass set to 25 u, melted the middle of the stack at 5000 K, held it at 3200 K for 4.5 ps, cooled it to 1400 K in 9 ps and then to 100 K, and relaxed it. r²SCAN at 500 eV (PAW, Γ point, dipole correction) then relaxed it for up to 12 steps, towards 0.12 eV/Å. Atoms tagged 0 stayed where the potentials put them, and those tagged 2 moved as one body. The undoped stacks' and crystalline oxides' values were calculated beforehand in the DFT code, with the same PAW files. A threshold shift is the vacuum step of a blank, which is the same stack with a layer of HfO₂, less this stack's.", "check_against_measurements": "This method missed its check: for six elements, differences between mean shifts were 0.32 V off, where 0.25 was allowed and predicting no change gives 0.44. That supports a large change's direction, and not its size. The other quantities are unchecked. No measured shift was compared for Ag. No measured shift was compared for V.", "limits": "There is no silicon channel, gate metal or fixed charge, and the layer was put at the interface by hand. The potentials have no explicit long-range electrostatics. PET-MAD's energies favour large dipoles more than r²SCAN's do, so it probably exaggerates differences between layers. The slab's free faces can set its gap. The melt's height is fixed by an assumed volume for each oxide, which the added thickness mostly repeats.", "note": "This is one small glass. Its step scatters from glass to glass by 0.6 to 1.2 V, depending on the layer, so only the mean of many is a prediction. A state's shares are as the DFT code divides it among the atoms, and another division would give other shares.", "zero_of_the_shifts": "The blank only adds HfO₂ to HfO₂, which should shift nothing, yet its vacuum step lies 0.26 ± 0.05 V from that of the stack with no layer, for an unknown cause. So the zero of these shifts is unsure by about that much, and those from the blank were mostly more negative than the measured ones.", "threshold_shift_of_all_cells_V": {"mean": -0.588, "standard_error": 0.077, "cells": 123, "mean_from_the_stack_with_no_layer": -0.32}, "r2SCAN": {"vacuum_step_hafnia_less_silica_eV": -1.244, "slab_gap_eV": 1.872, "highest_filled_state_shares": {"O": 0.37, "Si": 0.02, "Hf": 0.0, "V": 0.02, "Ag": 0.58}, "lowest_empty_state_shares": {"O": 0.24, "Si": 0.01, "Hf": 0.02, "V": 0.72, "Ag": 0.02}, "threshold_shift_V": -0.618, "largest_force_left_eV_per_angstrom": 0.532, "dopants": {"Ag": {"effective_coordination_number": 3.02, "oxygen_bond_angstrom": 2.278, "share_of_its_oxygens_on_Si": 0.27, "share_of_its_oxygens_on_Hf": 0.36}, "V": {"effective_coordination_number": 3.54, "oxygen_bond_angstrom": 1.706, "share_of_its_oxygens_on_Si": 0.07, "share_of_its_oxygens_on_Hf": 0.6}}, "Si_O_Si_bridges": 47, "oxygens_on_one_Si": 2, "O_O_bonds": 0}, "structure_from_the_learned_potentials": {"cell_angstrom": [10.5, 10.5, 29.0], "elements": "O O O O Si O Si O O O O O Si O O Si Si Si O Si Si O O O Si O Si O O Si O O O Si O O O O O Si Si O O Si O O O O O Si Si O O O O O O Si Si O Si O O O Si Si O O Si O O Si O Hf Hf O O O O O O O O O O O O Hf O O Hf Hf O O O Hf Hf O O Hf O Hf Hf O Hf Hf Hf Hf O O Hf O Hf O O O O O O O O O O Hf O O O O Hf Hf Hf Hf O O O O Hf O Hf O O Hf O O O O O V V O O V O O Ag Ag O O V Ag O O O Ag", "tags": "01001111001000010100011011110001001000001110110010001011111100011010110121211222221112211222122211121112112111222212111121112122211212222221211111111111111111111111", "positions_angstrom": [[7.958, 3.794, 7.556], [6.142, 8.438, 9.878], [5.118, 6.359, 5.256], [9.864, 5.05, 6.005], [3.074, 9.308, 9.58], [0.852, 3.134, 9.795], [3.797, 4.763, 10.491], [6.76, 2.255, 11.84], [9.252, 0.925, 7.707], [0.346, 1.408, 5.574], [4.721, 5.978, 9.935], [6.62, 9.999, 7.57], [1.799, 3.466, 8.518], [5.679, 4.941, 7.344], [5.818, 0.955, 5.396], [10.295, 7.736, 11.946], [1.825, 1.175, 6.252], [5.115, 7.403, 10.61], [1.164, 7.209, 6.462], [4.845, 2.131, 5.947], [5.746, 4.946, 5.712], [6.432, 3.624, 9.61], [9.18, 2.646, 11.128], [1.703, 10.051, 6.257], [0.261, 2.828, 11.272], [3.678, 8.165, 10.599], [7.564, 6.477, 11.608], [7.355, 4.872, 11.787], [5.318, 7.782, 7.585], [0.31, 5.913, 7.036], [3.46, 8.271, 5.91], [0.59, 4.039, 12.312], [8.858, 8.914, 8.736], [5.643, 9.071, 8.518], [2.307, 10.26, 10.608], [2.117, 8.838, 8.336], [7.311, 4.863, 5.247], [4.976, 3.59, 5.195], [1.847, 2.175, 7.54], [2.095, 8.552, 6.737], [9.231, 7.436, 9.275], [0.34, 9.26, 12.201], [7.903, 0.611, 10.06], [9.296, 1.217, 6.077], [8.758, 7.299, 12.413], [3.228, 3.885, 9.246], [4.357, 10.012, 8.836], [9.771, 6.56, 8.062], [8.025, 6.661, 10.04], [6.4, 3.652, 8.028], [5.002, 7.804, 5.985], [8.697, 2.614, 5.501], [10.445, 7.522, 10.355], [8.28, 0.032, 5.528], [10.414, 0.098, 9.878], [8.63, 0.517, 12.694], [2.638, 5.359, 11.458], [9.03, 0.02, 9.047], [8.143, 1.413, 11.509], [0.738, 6.707, 12.752], [6.719, 10.214, 5.932], [3.318, 1.574, 5.674], [5.481, 2.404, 7.457], [10.271, 5.846, 18.225], [0.816, 10.486, 11.196], [8.514, 4.124, 6.059], [0.882, 1.445, 11.917], [6.064, 8.851, 5.308], [6.394, 3.686, 11.215], [6.058, 7.092, 11.898], [1.253, 4.799, 7.769], [1.548, 5.294, 12.67], [6.352, 2.334, 21.981], [8.914, 9.332, 19.675], [7.817, 2.331, 23.374], [7.704, 0.525, 19.874], [10.205, 4.116, 20.138], [1.099, 5.834, 21.984], [1.099, 9.338, 21.981], [1.102, 2.337, 21.991], [9.075, 9.347, 21.783], [3.863, 7.588, 23.74], [10.244, 0.53, 20.075], [10.34, 2.356, 18.261], [2.444, 7.528, 19.794], [6.669, 4.08, 23.803], [3.826, 9.348, 21.784], [0.973, 0.498, 18.359], [4.998, 2.329, 18.165], [3.861, 4.086, 23.751], [5.239, 7.582, 22.274], [7.822, 5.831, 23.373], [8.548, 9.401, 15.286], [1.424, 7.587, 23.793], [9.077, 2.335, 21.792], [5.233, 0.584, 22.273], [6.307, 4.065, 18.396], [5.08, 9.319, 18.291], [10.244, 9.312, 18.113], [10.483, 0.587, 22.276], [3.298, 2.253, 15.17], [6.184, 7.516, 18.497], [3.58, 9.332, 19.639], [6.674, 7.582, 23.799], [3.6, 5.792, 19.664], [6.24, 0.656, 18.435], [7.822, 9.336, 23.37], [3.646, 2.318, 19.671], [2.229, 9.339, 18.062], [1.353, 4.033, 16.288], [2.571, 5.834, 23.37], [6.349, 9.333, 21.984], [2.57, 2.335, 23.378], [9.109, 4.086, 23.747], [2.423, 4.024, 19.769], [1.418, 0.584, 23.802], [3.763, 6.306, 15.863], [8.756, 5.721, 15.599], [4.967, 0.63, 20.112], [7.729, 4.104, 19.875], [9.108, 0.584, 23.748], [2.269, 5.77, 17.932], [4.959, 4.051, 20.115], [8.837, 5.862, 19.66], [6.666, 0.584, 23.799], [6.284, 0.256, 16.215], [3.86, 0.587, 23.747], [1.421, 4.088, 23.805], [10.486, 7.587, 22.271], [8.848, 2.327, 19.658], [1.029, 7.618, 18.334], [10.485, 4.084, 22.279], [10.243, 7.624, 20.082], [9.076, 5.837, 21.787], [9.114, 7.588, 23.74], [3.829, 5.832, 21.787], [2.57, 9.339, 23.368], [3.826, 2.339, 21.792], [5.234, 4.08, 22.278], [6.429, 4.237, 16.334], [6.35, 5.83, 21.988], [0.898, 4.142, 18.442], [4.929, 7.554, 20.153], [7.613, 9.379, 17.948], [6.548, 5.888, 14.257], [2.432, 0.625, 19.818], [5.005, 5.833, 18.26], [2.24, 5.843, 15.946], [7.216, 9.313, 16.222], [6.525, 7.654, 16.31], [7.489, 2.307, 18.129], [7.138, 5.801, 15.785], [1.254, 7.228, 16.133], [2.388, 2.191, 17.858], [9.826, 7.584, 15.003], [4.597, 5.083, 13.8], [0.904, 1.033, 16.055], [4.793, 3.957, 11.537], [1.996, 2.361, 16.143], [9.951, 0.698, 14.377], [7.686, 7.646, 19.868], [2.253, 5.2, 14.118], [7.478, 5.875, 18.073], [5.54, 2.398, 15.42]]}, "structure_after_r2SCAN": {"cell_angstrom": [10.5, 10.5, 29.0], "elements": "O O O O Si O Si O O O O O Si O O Si Si Si O Si Si O O O Si O Si O O Si O O O Si O O O O O Si Si O O Si O O O O O Si Si O O O O O O Si Si O Si O O O Si Si O O Si O O Si O Hf Hf O O O O O O O O O O O O Hf O O Hf Hf O O O Hf Hf O O Hf O Hf Hf O Hf Hf Hf Hf O O Hf O Hf O O O O O O O O O O Hf O O O O Hf Hf Hf Hf O O O O Hf O Hf O O Hf O O O O O V V O O V O O Ag Ag O O V Ag O O O Ag", "tags": "01001111001000010100011011110001001000001110110010001011111100011010110121211222221112211222122211121112112111222212111121112122211212222221211111111111111111111111", "positions_angstrom": [[7.958, 3.794, 7.556], [6.151, 8.437, 9.875], [5.118, 6.359, 5.256], [9.864, 5.05, 6.005], [3.081, 9.294, 9.581], [0.832, 3.081, 9.757], [3.805, 4.748, 10.436], [6.701, 2.235, 11.833], [9.252, 0.925, 7.707], [0.346, 1.408, 5.574], [4.757, 5.967, 9.948], [6.62, 9.999, 7.57], [1.799, 3.466, 8.518], [5.679, 4.941, 7.344], [5.818, 0.955, 5.396], [10.322, 7.706, 11.935], [1.825, 1.175, 6.252], [5.144, 7.396, 10.626], [1.164, 7.209, 6.462], [4.845, 2.131, 5.947], [5.746, 4.946, 5.712], [6.449, 3.609, 9.605], [9.12, 2.542, 11.086], [1.703, 10.051, 6.257], [0.191, 2.787, 11.21], [3.701, 8.152, 10.592], [7.593, 6.442, 11.556], [7.364, 4.848, 11.743], [5.318, 7.782, 7.585], [0.31, 5.913, 7.036], [3.46, 8.271, 5.91], [0.43, 4.079, 12.154], [8.858, 8.914, 8.736], [5.643, 9.071, 8.518], [2.294, 10.231, 10.612], [2.117, 8.838, 8.336], [7.311, 4.863, 5.247], [4.976, 3.59, 5.195], [1.847, 2.175, 7.54], [2.095, 8.552, 6.737], [9.24, 7.44, 9.266], [0.309, 9.252, 12.197], [7.852, 0.551, 10.052], [9.296, 1.217, 6.077], [8.806, 7.212, 12.368], [3.245, 3.876, 9.186], [4.357, 10.012, 8.836], [9.771, 6.56, 8.062], [8.028, 6.649, 9.995], [6.4, 3.652, 8.028], [5.002, 7.804, 5.985], [8.697, 2.614, 5.501], [10.46, 7.524, 10.34], [8.28, 0.032, 5.528], [10.388, 0.104, 9.891], [8.456, 0.473, 12.738], [2.586, 5.316, 11.327], [9.011, 0.016, 9.044], [8.057, 1.352, 11.5], [0.818, 6.688, 12.707], [6.719, 10.214, 5.932], [3.318, 1.574, 5.674], [5.481, 2.404, 7.457], [10.339, 5.118, 17.934], [0.807, 10.472, 11.192], [8.514, 4.124, 6.059], [0.853, 1.442, 11.902], [6.064, 8.851, 5.308], [6.368, 3.68, 11.207], [6.118, 7.095, 11.899], [1.253, 4.799, 7.769], [1.508, 5.22, 12.529], [6.447, 1.605, 21.701], [8.999, 8.599, 19.394], [7.911, 1.602, 23.094], [7.802, -0.218, 19.534], [10.306, 3.397, 19.862], [1.193, 5.105, 21.704], [1.194, 8.609, 21.701], [1.196, 1.608, 21.711], [9.169, 8.618, 21.503], [3.958, 6.859, 23.46], [10.341, -0.18, 19.802], [10.445, 1.648, 17.982], [2.561, 6.828, 19.557], [6.764, 3.35, 23.523], [3.921, 8.619, 21.504], [1.079, -0.211, 18.096], [5.101, 1.596, 17.881], [3.956, 3.357, 23.471], [5.334, 6.853, 21.994], [7.916, 5.102, 23.093], [8.557, 8.552, 15.003], [1.519, 6.858, 23.513], [9.172, 1.606, 21.512], [5.328, -0.145, 21.993], [6.402, 3.346, 18.105], [5.192, 8.6, 18.018], [10.337, 8.613, 17.848], [10.578, -0.142, 21.996], [3.405, 1.631, 14.884], [6.288, 6.775, 18.232], [3.694, 8.624, 19.366], [6.769, 6.853, 23.519], [3.7, 5.076, 19.391], [6.323, -0.055, 18.12], [7.916, 8.606, 23.09], [3.753, 1.598, 19.39], [2.331, 8.634, 17.82], [1.457, 3.359, 16.018], [2.666, 5.105, 23.09], [6.443, 8.604, 21.704], [2.664, 1.606, 23.098], [9.204, 3.357, 23.467], [2.529, 3.293, 19.5], [1.512, -0.145, 23.522], [3.825, 5.662, 15.719], [8.209, 5.152, 14.795], [5.073, -0.095, 19.828], [7.83, 3.354, 19.598], [9.203, -0.146, 23.468], [2.332, 5.08, 17.724], [5.069, 3.324, 19.828], [8.916, 5.129, 19.38], [6.761, -0.145, 23.519], [6.395, -0.464, 15.939], [3.954, -0.142, 23.467], [1.515, 3.359, 23.525], [10.581, 6.858, 21.991], [8.944, 1.6, 19.363], [1.126, 6.922, 18.116], [10.58, 3.354, 21.999], [10.34, 6.898, 19.812], [9.171, 5.108, 21.507], [9.208, 6.859, 23.46], [3.923, 5.103, 21.507], [2.665, 8.61, 23.088], [3.921, 1.61, 21.512], [5.328, 3.351, 21.998], [6.322, 3.523, 16.042], [6.445, 5.101, 21.708], [0.99, 3.439, 18.192], [5.041, 6.823, 19.875], [7.712, 8.534, 17.623], [5.77, 5.02, 13.912], [2.532, -0.079, 19.563], [5.078, 5.111, 17.973], [2.304, 5.232, 15.746], [7.228, 8.519, 15.931], [6.401, 6.921, 15.98], [7.602, 1.594, 17.812], [6.653, 5.092, 15.266], [1.303, 6.62, 15.956], [2.505, 1.472, 17.577], [9.817, 6.588, 14.966], [4.175, 3.443, 13.745], [1.003, 0.342, 15.786], [4.748, 3.884, 11.466], [2.091, 1.68, 15.874], [9.84, 0.296, 14.345], [7.785, 6.928, 19.623], [2.189, 4.844, 13.931], [7.563, 5.145, 17.838], [6.081, 1.577, 14.901]]}, "run_times": ["melt and quench of 2 cells with the learned potential PET-MAD, 64 runs (164 atoms): 2,254 to 5,257 s each on 4 vCPUs (AMD EPYC, Intel Xeon).", "r²SCAN relaxation, 126 runs (164 atoms): 85 to 1,202 s each on 16 vCPUs (AMD EPYC, Intel Xeon).", "HSE06 single point, 4 runs (164 atoms): 884 to 1,703 s each on 16 vCPUs (Intel Xeon)."]}